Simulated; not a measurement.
{"series": "ZrO2 with 1 Ca on cation sites and 1 anion vacancy, in a cell of 32 formula units, as a (111) film", "what_changes": "the strain", "about": "These values are gathered from the members' own records, and the series may have further members that aren't given here. A pair of members is compared in the methods that have both. The methods disagree on it if two put it in opposite orders, each by more than any stated margin, and it's otherwise too close to tell if one is within that margin. Signs are counted likewise. A percentage is null where the mean size is within the margin. Agreement between methods doesn't show that they're right.", "quantities": [{"quantity": "the monoclinic (P2₁/c) phase's energy over that of the polar phase in the film's named orientation, in meV per formula unit"}, {"quantity": "the tetragonal (P4₂/nmc) phase's energy over that of the polar phase in the film's named orientation, in meV per formula unit"}, {"quantity": "the best-oriented polar phase's energy over that of the polar phase in the film's named orientation, in meV per formula unit"}, {"quantity": "the polar phase's gap, in eV", "methods_and_checks": ["DFT, from structures that the learned potential PET-MAD proposed. Each semilocal functional has its own relaxations, and any other method is a single point on those of r²SCAN+rVV10. A film is a bulk cell, strained from its own composition's stress-free polar phase. The gap counts a defect's level. The nearest checks against measurements follow. The HSE06 gap, against a film of Hf0.5Zr0.5O2: 6% too high on 1 value (mark 10%). This met our marks."], "agreement": {"margin": 0.03, "all methods": {"on_each_pair's_order": {"agree": 10, "disagree": 0, "too_close_to_tell": 11}}}}, {"quantity": "the barrier to uniform reversal by the tetragonal structure, in meV per formula unit"}, {"quantity": "the barrier to uniform reversal across the cation planes, in meV per formula unit"}, {"quantity": "the barrier on the lowest free path found, in meV per formula unit"}, {"quantity": "the polarisation that reverses by the tetragonal structure, in μC/cm²", "methods_and_checks": ["DFT, from structures that the learned potential PET-MAD proposed. Each semilocal functional has its own relaxations, and any other method is a single point on those of r²SCAN+rVV10. A film is a bulk cell, strained from its own composition's stress-free polar phase. The nearest checks against measurements follow, for r²SCAN+rVV10. The polarisation by the tetragonal route, against spontaneous ones inferred from Y-doped HfO2 films: 12% off on 3 values (mark 20%). This met our marks. That polarisation, against √3 times the remanent one of (111) HfO2 films with Ce, Y or Zr: 2.1 times as large on 5 values (mark 20%); the changes are 46% off; 2 of 2 go the right way. This missed our marks. A remanent value counts only the part of a film that is polar and switches."], "agreement": {"margin": 0.3, "all methods": {"on_each_pair's_order": {"agree": 10, "disagree": 0}}}}, {"quantity": "the polarisation that reverses across the cation planes, in μC/cm²", "methods_and_checks": ["DFT, from structures that the learned potential PET-MAD proposed. Each semilocal functional has its own relaxations, and any other method is a single point on those of r²SCAN+rVV10. A film is a bulk cell, strained from its own composition's stress-free polar phase. The nearest checks against measurements follow, for r²SCAN+rVV10. The polarisation by the tetragonal route, against spontaneous ones inferred from Y-doped HfO2 films: 12% off on 3 values (mark 20%). This met our marks. That polarisation, against √3 times the remanent one of (111) HfO2 films with Ce, Y or Zr: 2.1 times as large on 5 values (mark 20%); the changes are 46% off; 2 of 2 go the right way. This missed our marks. A remanent value counts only the part of a film that is polar and switches."], "agreement": {"margin": 0.3, "all methods": {"on_each_pair's_order": {"agree": 17, "disagree": 3, "too_close_to_tell": 1}}}}]}